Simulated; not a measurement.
{"formula": "Bi2GeO5", "space_group": "C2/c", "property": "refractive index and optical absorption", "method": {"name": "r²SCAN by independent particles, moved to HSE06's gap, without excitons, local fields, phonons or spin–orbit coupling", "program": "dft", "known_error": "In our tests on 54 crystals with direct gaps over 1.2 eV, it missed the refractive index measured below the gap by 3% on average, while Abbe numbers were about a quarter too high, and absorption near the edge was often only half the measured."}, "notes": ["If p, d or f levels of Bi form a band edge, spin–orbit coupling mixes them, which can brighten a weak or forbidden transition, though not one that parity forbids, and can shrink the spread between polarisations.", "The onsets share the error of HSE06's gap. In our tests on 56 compounds of Tl, Pb or Bi, HSE06 without spin–orbit coupling missed the measured gap by 0.5 eV on average, and was usually too wide.", "Coordinates of k are in the reciprocal axes of the conventional cell.", "The remaining notes are on the crystal's structure and ground state.", "With spin–orbit coupling a gap in r²SCAN is usually too narrow, so it needn't be nearer the real one than the gap without."], "caution": "Some of these results are doubtful; see the notes after them.", "values": {"refractive_index_at_long_wavelengths": 2.15, "electronic_permittivity": 4.61, "refractive_index_at_589_nm": 2.22, "refractive_index_at_589_nm_by_polarisation": {"nearly perpendicular to the bc plane": 2.21, "along b": 2.21, "at 7° from c": 2.25}, "birefringence_at_long_wavelengths": 0.034, "birefringence_at_589_nm": 0.044, "abbe_number": 21, "onset_of_direct_absorption_at_1_per_μm_eV": 3.94, "onset_above_band_gap_eV": 0.11, "onset_of_direct_absorption_at_10_per_μm_eV": 4.31, "direct_absorption_at_589_nm_per_μm": 0, "efficiency_of_an_ideal_solar_cell_0.5_μm_thick_by_direct_absorption_percent": 0.1}, "structure": {"cell": {"a": 15.097, "b": 7.027, "c": 11.242, "beta": 122.27}, "sites": [["Bi", "8f", 0.0461, 0.2442, 0.4911], ["Bi", "8f", 0.1431, 0.1114, 0.8463], ["Ge", "8f", 0.1825, 0.4088, 0.3141], ["O", "8f", 0.0239, 0.086, 0.9079], ["O", "8f", 0.0883, 0.5072, 0.1515], ["O", "8f", 0.1263, 0.2017, 0.3339], ["O", "8f", 0.1982, 0.1339, 0.6727], ["O", "8f", 0.2046, 0.4357, 0.9504]], "relaxed_in": "r²SCAN", "starting_structure": "a calculated one from the Alexandria database"}, "ground_state": {"method": "r²SCAN", "program": "dft", "energy_above_hull_meV_per_atom": 51, "magnetic_order": "none"}, "notes_on_the_results": {"notes": ["Every transition is moved up by 0.72 eV, which makes the least direct gap 3.86 eV, as in HSE06. The band gap in HSE06 is 3.83 eV, and without phonons nothing is absorbed between the two.", "The transition across r²SCAN's least direct gap, at the zone-boundary point k = (0.5, 0.5, −0.5), is forbidden or nearly so: its Kane energy 2|p|²/m is under 0.01 eV. The first transition at that point whose mean Kane energy is 1 eV or more lies 1.23 eV higher.", "Some polarisation reaches 1 per μm at 3.93 eV, and at 4.09 eV all of them do, a spread of 0.17 eV. The first polarisation lies along b and the last at 56° from a, 90° apart.", "Up to 11 eV, the mean ε₂, smoothed by 0.1 eV, has a peak of 6.6 at 7.3 eV.", "Spin–orbit coupling, which is left out, narrows the least direct gap by 0.42 eV, and may move the onsets by as much.", "The remaining notes are on the crystal's structure and ground state.", "Another structure of this formula, one from the Materials Project in space group Cmc2_1, lies 43 meV per atom below the crystal.", "The ground state's band edges weren't searched for again with spin–orbit coupling, so its gap with that may be too wide.", "Without spin–orbit coupling, a wide gap in r²SCAN of an oxide of Bi is typically within about 10% of the measured edge of absorption."]}, "run_times": {"this_property": ["HSE06 single point with band energies (32 atoms, 12 k-points, bands at 5 k-points): 50 s on 16 vCPUs (AMD EPYC).", "r²SCAN single point with independent-particle optics, 2 runs (32 atoms, 45 k-points): 17 s (1 k-point for the optics, 53 empty bands) and 6.2 min (104 empty bands, k·p interpolation between the k-points) on 16 vCPUs (AMD EPYC).", "Together these used 2.0 vCPU-hours."]}}